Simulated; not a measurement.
{"formula": "La3YO6", "space_group": "R-3", "property": "point defect", "of": {"defect": "O vacancy", "site": ["O", "18f", 0.0303, 0.2121, 0.4056]}, "method": {"name": "r²SCAN supercell at one k-point, searched from several starting structures in PBEsol, corrected for its size, and set against HSE06's band edges", "program": "VASP 6.6.1, with our DFT code for the band edges and the permittivity, and pydefect 0.10.1 for the correction", "known_error": "Seven anion vacancies' levels were 0.6 eV from measured ones on average; formation energies were 0.5 eV off for Schottky and Frenkel pairs, nearly all in halides, and a like calculation of neutral oxygen vacancies was 0.8 eV off."}, "notes": ["The remaining notes are on the crystal's structure and ground state.", "The gap in r²SCAN is typically 20 to 30% too narrow, by our tests."], "caution": "Some of these results are doubtful; see the notes after them.", "structure": {"cell": {"a": 10.145, "c": 11.787}, "sites": [["La", "18f", 0.0384, 0.2661, 0.2089], ["Y", "3a", 0, 0, 0], ["Y", "3b", 0, 0, 0.5], ["O", "18f", 0.0274, 0.1845, 0.8776], ["O", "18f", 0.0303, 0.2121, 0.4056]], "relaxed_in": "r²SCAN", "starting_structure": "a calculated one from the Alexandria database"}, "values": {"host_band_gap_eV": 5.38, "stable_charges": [2, 1, 0], "further_charges_may_be_stable": true, "transition_levels": [{"charges": "+2/+1", "above_valence_band_eV": 2.94, "below_conduction_band_eV": 2.44}, {"charges": "+1/0", "above_valence_band_eV": 4.16, "below_conduction_band_eV": 1.22}], "formation_energy_with_fermi_level_at_valence_band_top_eV": {"+2": -6.56, "+1": -3.62, "0": 0.55}, "formation_energy_with_fermi_level_in_mid_gap_eV": -1.18, "growth_for_these_energies": {"favours_the_defect": "most", "chemical_potentials_from_elements_at_0_K_eV": {"O": -6.14}, "in_equilibrium_with": ["elemental La", "solid La₂O₃ from the Materials Project"]}, "opposite_growth": {"chemical_potentials_from_elements_at_0_K_eV": {"O": -1.1}, "in_equilibrium_with": ["O₂ gas at 1000 K and 1 bar"], "adds_to_formation_energy_eV": 5.04}, "unpaired_electrons": {"+2": 0, "+1": 1, "0": 0}, "capture_of_a_carrier": {"charge_before": 1, "captures": "hole", "zero_phonon_line_eV": 2.94, "relaxation_energy_eV": 0.73, "mean_phonon_energy_meV": 49, "huang_rhys_factor": 15.0, "classical_barrier_to_nonradiative_capture_eV": 1.69, "emission_peak_if_radiative_eV": 2.22, "emission_width_at_300_K_eV": 0.52}}, "ground_state": {"method": "r²SCAN", "program": "our DFT code", "energy_above_hull_meV_per_atom": 4, "magnetic_order": "none"}, "notes_on_the_results": {"notes": ["Charges from +2 to 0 were calculated, in a supercell of 60 atoms whose images lie 10.1 Å apart. There, at one mean-value k-point, away from Γ, VASP relaxed six defect structures with PBEsol, and then, with r²SCAN, the best at each charge that the defect held. A relaxation stops, often at its first step in the second functional, once it is predicted to gain under 4 meV more in the first or 8 meV in the second, and that gain is counted. One that runs out of steps may have up to 50 meV left. The size correction (after Kumagai and Oba) uses a static permittivity of 14.9 to 16.6 by axis. Of two sites it is on the one that is lowest at a charge of +2, by 0.10 eV in PBEsol. Its other charges were started only there, and on another site its levels may differ.", "Aligned by the mean electrostatic potential, HSE06's valence-band top lies 0.69 eV below r²SCAN's, and its conduction-band bottom 0.36 eV above r²SCAN's, whose gap is 4.34 eV with the supercell's settings. Unless it is said below, a deep level stays put while those edges move, so its depth changes by that edge's shift.", "At a charge of +2, its nearest Y (at first 2.30 Å away) moves about 0.25 Å outwards, and its 3 nearest La (at first 2.37 to 2.52 Å away) move about 0.2 Å outwards. At a charge of +1, with one unpaired electron and 77% of the atoms' spin on one Y and three La, its nearest Y (at first 2.30 Å away) moves about 0.15 Å outwards, and its 3 nearest La (at first 2.37 to 2.52 Å away) move about 0.15 Å outwards. At a charge of 0, its nearest Y (at first 2.30 Å away) moves about 0.1 Å outwards, and its 3 nearest La (at first 2.37 to 2.52 Å away) move about 0.1 Å outwards.", "These energies put the crystal 4 meV per atom above its competing phases of other formulas, which is within the functional's error, so it is taken as level with them, which narrows the chemical potentials' range or fixes them.", "At a charge of +1 the defect can capture a hole from the valence-band top, which frees 2.94 eV. The atoms then move, by 2.4 amu^½ Å in mass-weighted distance, and give 0.73 eV to phonons, so the emission peaks at 2.22 eV. Of that relaxation, 0.33 eV is the correction for the cell's size, mostly for the ions' polarisation beyond it. The motion and its forces are only those within the cell. By the forces that set off that motion, the phonons' mean energy is 49 meV, and so the Huang–Rhys factor is 15. That makes the band 0.44 eV wide at half its height in the cold, and 0.52 eV at 300 K. The two states' parabolas cross 1.7 eV up, which is the classical barrier to capture without light. Any error in HSE06's gap passes into these energies. Stiff modes rule the phonons' mean energy, so the Huang–Rhys factor is a lower bound. The hole is taken from its band's edge, though by this method it first traps itself in this crystal, by 0.47 eV, which would lower the zero-phonon line by as much. In our tests in GaN, this method's emission peaks were 0.15 to 0.9 eV too low.", "Much of the conduction-band bottom lies on La, whose 4f levels r²SCAN misplaces, so the defect's levels are less sure than usual. No run was made at a negative charge, since the search stops where PBEsol shows no level of the defect's own for more electrons, so such a state isn't ruled out.", "O₂ is taken as no richer than at 1000 K and 1 bar, and all else is at 0 K. With the Fermi level less than 3.62 eV above the valence-band top its energy is below zero, so it would form until it had pushed the Fermi level back.", "HSE06 often makes so wide a gap too narrow, by a few tenths of an eV or, in the widest, by over 2 eV, so levels may lie further from one edge or both than is given, and one just inside the true gap may be missed. The edges' error also passes into the formation energies of charged states, and of those with a shallow or localised carrier.", "The remaining notes are on the crystal's structure and ground state.", "Learned potentials relaxed some other structures of this formula and put them higher, and DFT didn't calculate them, so one may still be lower."]}, "run_times": {"this_property": ["Our DFT code, r²SCAN single point (20 atoms, 32 k-points): 11 s on 4 vCPUs (Intel Xeon 6975P-C).", "Our DFT code, HSE06 single point with band energies (20 atoms, 3×3×3 k-mesh, bands at 1 k-point): 72 s on 16 vCPUs (AMD EPYC).", "Our DFT code, r²SCAN single point with band energies (20 atoms, 54 k-points, bands at 4 k-points): 6 s on 16 vCPUs (AMD EPYC).", "Our DFT code, r²SCAN DFPT Γ-point phonons, permittivity and Born charges with their ground state (20 atoms, 32 k-points, further k-points of its own for the field's response): 32 s on 16 vCPUs (AMD EPYC).", "pydefect, finite-size charge corrections, 8 runs: 2 to 3 s each on 4 vCPUs (AMD EPYC), summing to 22 s.", "Its runs, timed or not, include those on the perfect crystal, and any on an element, but not those behind its hull of competing phases."]}}